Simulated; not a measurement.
{"formula": "Mg3FeO4", "space_group": "P-1", "property": "effective masses", "method": {"name": "r²SCAN+U without spin–orbit coupling or phonons, as the bare bands' conductivity masses, averaged over each edge's carriers at 300 K", "program": "The DFT code and BoltzTraP2 26.3.1"}, "notes": ["A carrier's mass is the harmonic mean over directions.", "The distance to the next band is the least at one k-point, among the states within 0.1 eV of the edge.", "The moments are held in their order, which a real crystal may have lost at 300 K. Another order, even of nearly the same energy, can halve or double a heavy mass.", "Values are capped at 50 mₑ. A heavier mass is only rough, and the interpolation's noise can make it far too light.", "These masses can depend strongly on the U, and with the same U two codes differed by a quarter in one of our tests. Real carriers in such a crystal may hop as small polarons, which are left out.", "The remaining notes are on the crystal's structure and ground state.", "In our tests on oxides, the gap in r²SCAN with a U missed measured ones by 0.5 eV on average, and was about as often too wide as too narrow.", "r²SCAN+U can choose the wrong magnetic order, or give one to a crystal that really has none.", "With a U, an order of the d orbitals can distort a crystal far more than it really does."], "caution": "Some of these results are doubtful; see the notes after them.", "values": {"electron_mass_mₑ": 6.6, "electron_masses_by_direction_mₑ": {"along a": 2.9, "at 12° from [01−1]": 15, "at 23° from the normal to the ac plane": 23}, "electron_density_of_states_mass_mₑ": 4.1, "effective_density_of_conduction_states_at_300_K_per_cm3": 2.1e+20, "distance_to_the_next_conduction_band_of_its_spin_eV": 0.1, "hole_mass_mₑ": 22, "hole_masses_by_direction_mₑ": {"at 22° from a": 14, "at 18° from [1−10]": 20, "at 16° from the normal to the ab plane": "over 50"}, "hole_density_of_states_mass_mₑ": 14, "effective_density_of_valence_states_at_300_K_per_cm3": 1.4e+21, "distance_to_the_next_valence_band_of_its_spin_eV": 1.05}, "structure": {"cell": {"a": 2.995, "b": 4.239, "c": 6.015, "alpha": 90.36, "beta": 90.79, "gamma": 90.31}, "sites": [["Mg", "1a", 0, 0, 0], ["Mg", "2i", 0.4996, 0.5022, 0.2481], ["Fe", "1b", 0, 0, 0.5], ["O", "1c", 0, 0.5, 0], ["O", "1g", 0, 0.5, 0.5], ["O", "2i", 0.4896, 0.9971, 0.7593]], "relaxed_in": "r²SCAN+U (U = 2.5 eV on Fe)", "starting_structure": "a calculated one from the Open Quantum Materials Database"}, "ground_state": {"method": "r²SCAN+U", "program": "dft", "energy_above_hull_meV_per_atom": 14, "magnetic_order": "antiferromagnetic"}, "notes_on_the_results": {"notes": ["Holes: 13.5 mₑ at 22° from a, 20.5 at 18° from [1−10] and 68 at 16° from the normal to the ab plane, with a harmonic mean of 21.8. Their density-of-states mass, with all bands and valleys, is 14.4 mₑ. At the edge's own wavevector, the next band of its spin lies 1.10 eV lower. Among the states within 0.1 eV of the edge, that vertical distance falls to about 1.05 eV.", "The magnetic cell is twice as large as the crystal's primitive cell. That folds the bands, so the next band can be the same one, brought from another wavevector.", "The remaining notes are on the crystal's structure and ground state.", "The crystal's structure is within 0.1 Å of space group P2/m.", "The crystal's relaxation began in space group Pmmm with 8 atoms in the primitive cell, and didn't keep that symmetry.", "The lowest calculated mixture of competing phases rests on the fitted energy of Fe, with which that metal's compounds are usually off by 0.1 eV for each of its atoms, and seldom by over 0.3. Alloys and other metal-rich compounds of Fe are left out in r²SCAN+U, and one of them might lower the mixture."], "on_the_method": {"known_error": "We have no test on magnets or on bands as narrow as its electrons' and holes', whose masses depend strongly on the functional and the U, and whose real carriers often hop as small polarons."}}, "run_times": {"this_property": ["r²SCAN+U single point with band energies, 5 runs (16 atoms, 270 k-points, spin-polarised): from 26 s to 39 s (both of those: bands at 320 k-points) on 16 vCPUs, summing to 2.6 min.", "BoltzTraP2, band interpolation and Boltzmann transport (16 atoms, 8 bands, 582 irreducible k-points): 11 s on 4 vCPUs (AMD EPYC).", "Together these used 42 vCPU-minutes."]}}